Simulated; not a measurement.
{"formula": "KBi(IO3)3(OH)", "space_group": "P-1", "property": "spin–orbit splittings at the band edges", "method": {"name": "r²SCAN with spin–orbit coupling", "program": "dft", "known_error": "In our tests on 11 semiconductors with no atom heavier than tellurium, r²SCAN's split-off energies were typically 5% under the measured ones (in Carrier and Wei, arXiv:cond-mat/0403409), while its gaps are usually too narrow, and its spin splittings have had only one test against measurement (Sakano et al., arXiv:1205.3005)."}, "notes": ["The bands, and so the gap, were made self-consistent with spin–orbit coupling, with no atom moved.", "The crystal has an inversion, which with time reversal keeps every level twofold, so no band's spins are split.", "The ground state's gap with the coupling is from another run, whose band edges were sought in another way.", "Coordinates of k are in the reciprocal axes of the conventional cell.", "The remaining notes are on the crystal's structure and ground state.", "With spin–orbit coupling a gap in r²SCAN is usually too narrow, so it needn't be nearer the real one than the gap without."], "caution": "The crystal's structure or ground state is in some doubt; see the notes after the results.", "structure": {"cell": {"a": 7.359, "b": 8.173, "c": 8.895, "alpha": 100.13, "beta": 93.33, "gamma": 107.84}, "sites": [["K", "2i", 0.1706, 0.1241, 0.3762], ["Bi", "2i", 0.3697, 0.0595, 0.7673], ["H", "2i", 0.1948, 0.2773, 0.6842], ["I", "2i", 0.0465, 0.7415, 0.0066], ["I", "2i", 0.2305, 0.6548, 0.4204], ["I", "2i", 0.4882, 0.607, 0.8348], ["O", "2i", 0.1271, 0.5756, 0.8924], ["O", "2i", 0.1195, 0.9155, 0.8952], ["O", "2i", 0.1429, 0.1596, 0.7018], ["O", "2i", 0.1982, 0.8453, 0.5472], ["O", "2i", 0.2357, 0.5122, 0.5526], ["O", "2i", 0.2357, 0.8231, 0.1665], ["O", "2i", 0.2791, 0.4038, 0.2192], ["O", "2i", 0.4378, 0.3219, 0.9568], ["O", "2i", 0.4876, 0.7547, 0.4093], ["O", "2i", 0.4852, 0.1787, 0.2029]], "relaxed_in": "r²SCAN", "starting_structure": "a measured one from the Crystallography Open Database"}, "values": {"r²SCAN_gap_without_the_coupling_eV": 3.62, "r²SCAN_gap_with_the_coupling_eV": 3.26, "valence_top_at": "near k = (0.46, −0.17, 0.08)", "conduction_bottom_at": "near k = (0.49, −0.35, 0.21)", "valence_spin_splitting_meV": 0, "valence_spin_splitting_coefficient_α_eV_Å": 0, "conduction_spin_splitting_meV": 0, "conduction_spin_splitting_coefficient_α_eV_Å": 0}, "ground_state": {"method": "r²SCAN", "program": "dft", "energy_above_hull_meV_per_atom": 11, "magnetic_order": "none"}, "notes_on_the_results": {"notes": ["Without the coupling, neither edge is a threefold level that lies clear of the other bands, so no split-off energy is given.", "The remaining notes are on the crystal's structure and ground state.", "The ground state's band edges weren't searched for again with spin–orbit coupling, so its gap with that may be too wide.", "Without spin–orbit coupling, a wide gap in r²SCAN of an oxide of Bi is typically within about 10% of the measured edge of absorption."]}, "run_times": {"this_property": ["r²SCAN+SOC single point with band energies (32 atoms, 3×3×3 k-mesh, with a search for the band edges over many further k-points): 36 s on 16 vCPUs (AMD EPYC)."]}}